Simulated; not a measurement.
{"material": "amorphous SiO₂/largely crystalline HfO₂ with an oxide layer of 50% Mg and 50% W, at 3.6×10¹⁴ cations/cm²", "family": "thinner and thicker dipole layers between amorphous silica and largely crystalline hafnia", "design": {"dopant": "Mg", "codopant": "W", "share": 50, "cations": 4}, "added_cations_1e14_per_cm2": {"Mg": 1.81, "W": 1.81}, "method": "Learned potentials made this structure. NEP89 quenched the two films, and PET-MAD relaxed them, and then, with every mass set to 25 u, melted the middle of the stack at 5000 K, held it at 3200 K for 4.5 ps, cooled it to 1400 K in 9 ps and then to 100 K, and relaxed it. r²SCAN at 500 eV (PAW, Γ point, dipole correction) then relaxed it for up to 12 steps, towards 0.12 eV/Å. Atoms tagged 0 stayed where the potentials put them, and those tagged 2 moved as one body. The undoped stacks' and crystalline oxides' values were calculated beforehand in the DFT code, with the same PAW files. A threshold shift is the vacuum step of a blank, which is the same stack with a layer of HfO₂, less this stack's. The blank's layer has as many cations as this one. What HSE06 adds to the blank is taken from a blank with eight. No cell was tested for whether bonds still join the silica to the hafnia.", "check_against_measurements": "At this dose the method failed its check. With La, Al and Y, mean shifts from the blank were 0.165 V off, where predicting no shift gives 0.166, though the three came out in the measured order. From the stack with no layer, which wasn't the check's zero, they were 0.05 V off. The measured values were interpolated or scaled from other doses, and the other elements and quantities are unchecked at this one. Measured with Mg alone, in other stacks: −0.2 V (Ritzenthaler et al., ICICDT 2015) and −0.5 V (Sato et al., VLSI Symposium 2008), both at unknown doses. No measured shift was compared for W.", "limits": "There is no silicon channel, gate metal or fixed charge, and the layer was put at the interface by hand. The potentials have no explicit long-range electrostatics. PET-MAD's energies favour large dipoles more than r²SCAN's do, so it probably exaggerates differences between layers. The slab's free faces can set its gap. The melt's height is fixed by an assumed volume for each oxide, which the added thickness mostly repeats.", "note": "This is one small glass. Its step scatters from glass to glass by 0.6 to 1.2 V, depending on the layer, so only the mean of many is a prediction. A state's shares are as the DFT code divides it among the atoms, and another division would give other shares.", "zero_of_the_shifts": "The blank only adds HfO₂ to HfO₂, which should shift nothing, yet its vacuum step lies 0.21 ± 0.05 V from that of the stack with no layer, for an unknown cause. So the zero of these shifts is unsure by about that much, and those from the blank were mostly more negative than the measured ones.", "threshold_shift_of_all_cells_V": {"mean": -0.209, "standard_error": 0.069, "cells": 128, "mean_from_the_stack_with_no_layer": 0.004}, "r2SCAN": {"vacuum_step_hafnia_less_silica_eV": -1.419, "slab_gap_eV": 2.908, "highest_filled_state_shares": {"O": 0.94, "Si": 0.0, "Hf": 0.05, "Mg": 0.0, "W": 0.0}, "lowest_empty_state_shares": {"O": 0.39, "Si": 0.0, "Hf": 0.1, "Mg": 0.0, "W": 0.5}, "threshold_shift_V": -0.475, "largest_force_left_eV_per_angstrom": 0.073, "dopants": {"Mg": {"effective_coordination_number": 4.5, "oxygen_bond_angstrom": 2.074, "share_of_its_oxygens_on_Si": 0.27, "share_of_its_oxygens_on_Hf": 0.82}, "W": {"effective_coordination_number": 4.05, "oxygen_bond_angstrom": 1.816, "share_of_its_oxygens_on_Si": 0.12, "share_of_its_oxygens_on_Hf": 0.75}}, "Si_O_Si_bridges": 44, "oxygens_on_one_Si": 8, "O_O_bonds": 0}, "structure_from_the_learned_potentials": {"cell_angstrom": [10.5, 10.5, 28.0], "elements": "O O O Si O Si O Si O O O Si Si O Si O Si O O Si O O O Si Si O O O Si Si O Si O Si O Si O Si O Si O O Si O Si O O O O Si O O O O O O O O O O Si O Si O Si O O O O O Si O O O O O Hf O Hf Hf Hf Hf O O O O Hf O O Hf O O Hf O O Hf O O Hf O O O Hf O O O O Hf O Hf Hf O O O Hf O Hf O Hf O Hf O O Hf O O O O O O O O O O Hf Hf O Hf O Hf O O Hf O Mg O W O O O Mg O O W O O", "tags": "000101100101110000010110110111000110101010011011010010101100001101010001111121112211212122222212221121112121221222111212111222212112112122122112111111111111", "positions_angstrom": [[5.747, 2.725, 7.683], [1.735, 3.892, 5.714], [0.318, 4.396, 7.861], [6.183, 3.119, 9.239], [6.294, 5.914, 7.543], [4.466, 4.163, 11.524], [0.489, 3.568, 10.17], [0.259, 4.372, 6.234], [9.318, 0.576, 5.453], [8.011, 5.46, 12.414], [5.131, 6.697, 5.447], [9.71, 8.648, 11.127], [0.326, 4.974, 9.357], [0.838, 2.392, 12.266], [8.843, 1.992, 6.113], [10.344, 5.91, 5.83], [7.461, 5.685, 8.645], [9.013, 8.357, 6.093], [1.593, 8.544, 7.817], [6.85, 8.08, 10.48], [6.5, 4.325, 5.492], [5.664, 8.946, 9.809], [9.956, 9.91, 12.095], [5.953, 2.95, 6.094], [1.603, 7.862, 9.292], [6.556, 7.765, 12.036], [3.918, 0.04, 8.68], [9.556, 5.549, 10.239], [9.529, 5.752, 11.878], [4.241, 8.95, 9.029], [9.634, 3.344, 5.623], [9.035, 6.769, 6.295], [1.346, 0.962, 8.485], [1.563, 3.869, 12.593], [10.302, 0.523, 14.487], [6.416, 5.857, 5.914], [0.407, 8.583, 10.076], [2.049, 9.017, 6.334], [6.56, 2.016, 10.385], [10.226, 0.905, 8.516], [6.986, 6.59, 9.874], [4.352, 7.884, 7.786], [3.193, 3.701, 6.442], [1.394, 6.233, 9.344], [6.592, 6.267, 12.703], [0.735, 9.336, 5.477], [3.034, 8.314, 9.939], [5.331, 5.412, 12.124], [9.304, 1.963, 7.682], [9.271, 10.25, 13.509], [8.743, 6.346, 7.867], [9.842, 10.011, 7.789], [0.312, 4.963, 12.54], [4.4, 3.028, 5.529], [8.28, 8.832, 10.371], [3.531, 5.275, 6.923], [4.938, 3.942, 9.969], [4.883, 2.91, 12.493], [7.236, 1.981, 5.778], [2.794, 10.474, 6.442], [9.833, 9.723, 6.189], [7.792, 6.409, 5.339], [10.181, 2.451, 11.077], [8.782, 2.757, 11.869], [3.943, 6.858, 6.55], [9.892, 1.192, 10.083], [7.516, 4.09, 8.962], [9.761, 7.338, 12.078], [2.828, 7.73, 5.736], [3.059, 2.506, 7.565], [2.815, 0.906, 7.794], [9.336, 8.825, 14.395], [4.586, 1.39, 16.453], [2.111, 0.647, 18.728], [7.824, 0.42, 13.241], [2.172, 3.535, 14.058], [0.534, 5.663, 22.23], [6.149, 2.114, 14.364], [6.604, 0.843, 15.961], [0.61, 6.973, 18.501], [2.285, 8.328, 21.126], [7.533, 5.664, 22.23], [2.156, 8.204, 19.03], [9.254, 7.819, 18.978], [7.535, 6.916, 20.647], [2.668, 6.005, 18.026], [9.283, 8.327, 21.129], [5.987, 8.205, 19.016], [7.532, 4.192, 20.843], [5.781, 3.076, 21.132], [0.533, 9.443, 20.843], [9.282, 4.516, 22.658], [7.535, 0.412, 22.236], [7.531, 1.666, 20.655], [7.548, 9.613, 16.242], [0.534, 0.411, 22.237], [5.788, 9.765, 22.658], [2.284, 4.514, 22.66], [6.984, 2.05, 12.377], [2.807, 3.029, 18.823], [7.536, 9.445, 20.839], [5.391, 9.844, 14.89], [4.118, 2.642, 14.671], [6.327, 0.566, 18.087], [5.778, 1.708, 22.609], [5.583, 2.927, 18.977], [2.282, 6.956, 22.598], [3.903, 4.439, 17.973], [5.783, 6.959, 22.6], [4.032, 5.664, 22.228], [3.664, 9.968, 15.796], [4.03, 4.191, 20.84], [9.281, 9.763, 22.661], [9.285, 1.706, 22.609], [4.052, 7.663, 18.325], [0.245, 2.524, 16.778], [6.343, 8.035, 15.567], [2.281, 1.704, 22.611], [7.228, 6.299, 18.61], [5.781, 4.518, 22.654], [3.984, 1.19, 18.579], [5.309, 5.822, 18.432], [4.493, 7.807, 16.323], [2.281, 3.074, 21.135], [0.533, 6.916, 20.645], [4.034, 6.916, 20.645], [2.286, 9.762, 22.656], [3.932, 9.747, 17.759], [9.286, 6.957, 22.602], [8.953, 0.398, 18.712], [9.441, 2.877, 19.022], [0.533, 1.664, 20.653], [2.809, 1.091, 14.801], [9.314, 4.443, 15.369], [9.281, 3.076, 21.134], [0.23, 1.246, 18.511], [4.03, 1.665, 20.653], [5.786, 8.328, 21.126], [6.444, 6.578, 14.258], [4.036, 0.411, 22.236], [4.038, 9.444, 20.842], [7.989, 2.229, 16.633], [7.496, 2.12, 18.6], [0.533, 4.191, 20.843], [7.696, 9.423, 18.313], [2.838, 4.356, 11.662], [0.256, 9.146, 15.613], [0.214, 7.642, 16.576], [1.928, 9.032, 14.997], [10.422, 5.185, 17.805], [1.029, 1.992, 14.843], [0.364, 10.289, 16.935], [4.097, 3.988, 16.082], [9.429, 3.899, 16.979], [7.438, 7.134, 16.925], [7.824, 4.45, 17.925]]}, "structure_after_r2SCAN": {"cell_angstrom": [10.5, 10.5, 28.0], "elements": "O O O Si O Si O Si O O O Si Si O Si O Si O O Si O O O Si Si O O O Si Si O Si O Si O Si O Si O Si O O Si O Si O O O O Si O O O O O O O O O O Si O Si O Si O O O O O Si O O O O O Hf O Hf Hf Hf Hf O O O O Hf O O Hf O O Hf O O Hf O O Hf O O O Hf O O O O Hf O Hf Hf O O O Hf O Hf O Hf O Hf O O Hf O O O O O O O O O O Hf Hf O Hf O Hf O O Hf O Mg O W O O O Mg O O W O O", "tags": "000101100101110000010110110111000110101010011011010010101100001101010001111121112211212122222212221121112121221222111212111222212112112122122112111111111111", "positions_angstrom": [[5.747, 2.725, 7.683], [1.735, 3.892, 5.714], [0.318, 4.396, 7.861], [6.192, 3.126, 9.224], [6.294, 5.914, 7.543], [4.501, 4.243, 11.458], [0.576, 3.596, 10.157], [0.259, 4.372, 6.234], [9.318, 0.576, 5.453], [8.024, 5.446, 12.343], [5.131, 6.697, 5.447], [9.701, 8.674, 11.074], [0.36, 4.99, 9.345], [0.917, 2.481, 12.272], [8.843, 1.992, 6.113], [10.344, 5.91, 5.83], [7.461, 5.685, 8.645], [9.013, 8.357, 6.093], [1.593, 8.544, 7.817], [6.873, 8.107, 10.438], [6.5, 4.325, 5.492], [5.671, 8.958, 9.786], [9.951, 9.956, 12.006], [5.953, 2.95, 6.094], [1.621, 7.867, 9.29], [6.625, 7.815, 12.007], [3.918, 0.04, 8.68], [9.575, 5.546, 10.203], [9.544, 5.777, 11.835], [4.244, 8.954, 9.023], [9.634, 3.344, 5.623], [9.035, 6.769, 6.295], [1.346, 0.962, 8.485], [1.642, 3.988, 12.53], [10.482, 0.588, 14.348], [6.416, 5.857, 5.914], [0.421, 8.586, 10.056], [2.049, 9.017, 6.334], [6.584, 2.024, 10.352], [10.226, 0.905, 8.516], [6.995, 6.605, 9.863], [4.352, 7.884, 7.786], [3.193, 3.701, 6.442], [1.425, 6.242, 9.324], [6.638, 6.299, 12.652], [0.735, 9.336, 5.477], [3.048, 8.315, 9.939], [5.344, 5.503, 12.063], [9.304, 1.963, 7.682], [9.382, 10.311, 13.465], [8.743, 6.346, 7.867], [9.842, 10.011, 7.789], [0.37, 5.05, 12.476], [4.4, 3.028, 5.529], [8.291, 8.869, 10.283], [3.531, 5.275, 6.923], [4.97, 3.994, 9.914], [4.921, 2.99, 12.413], [7.236, 1.981, 5.778], [2.794, 10.474, 6.442], [9.833, 9.723, 6.189], [7.792, 6.409, 5.339], [10.267, 2.493, 11.064], [8.867, 2.821, 11.836], [3.943, 6.858, 6.55], [9.937, 1.235, 10.081], [7.516, 4.09, 8.962], [9.708, 7.371, 12.027], [2.828, 7.73, 5.736], [3.059, 2.506, 7.565], [2.815, 0.906, 7.794], [9.51, 8.886, 14.319], [4.794, 1.548, 16.285], [2.392, 0.817, 18.498], [7.935, 0.523, 13.285], [2.307, 3.69, 13.973], [0.843, 5.845, 22.022], [6.319, 2.346, 14.248], [6.83, 1.018, 15.788], [0.942, 7.108, 18.313], [2.594, 8.51, 20.918], [7.842, 5.846, 22.022], [2.456, 8.377, 18.823], [9.548, 7.957, 18.777], [7.843, 7.098, 20.439], [2.97, 6.16, 17.888], [9.592, 8.509, 20.921], [6.301, 8.393, 18.812], [7.84, 4.374, 20.635], [6.089, 3.258, 20.924], [0.841, 9.624, 20.635], [9.591, 4.698, 22.45], [7.844, 0.594, 22.028], [7.84, 1.848, 20.447], [7.764, 9.801, 16.064], [0.842, 0.593, 22.029], [6.097, 9.946, 22.45], [2.592, 4.696, 22.452], [7.073, 2.119, 12.331], [3.074, 3.212, 18.677], [7.845, 9.627, 20.631], [5.599, 10.012, 14.706], [4.261, 2.813, 14.566], [6.59, 0.769, 17.907], [6.087, 1.89, 22.401], [5.876, 3.143, 18.771], [2.59, 7.138, 22.39], [4.222, 4.604, 17.85], [6.092, 7.141, 22.392], [4.341, 5.846, 22.02], [3.883, 10.117, 15.629], [4.339, 4.373, 20.632], [9.59, 9.945, 22.453], [9.594, 1.888, 22.401], [4.357, 7.823, 18.139], [0.477, 2.651, 16.559], [6.572, 8.198, 15.369], [2.59, 1.886, 22.403], [7.556, 6.513, 18.392], [6.09, 4.7, 22.446], [4.256, 1.341, 18.384], [5.633, 6.008, 18.243], [4.748, 7.958, 16.142], [2.59, 3.256, 20.927], [0.842, 7.097, 20.437], [4.342, 7.098, 20.437], [2.595, 9.944, 22.448], [4.239, 9.901, 17.578], [9.594, 7.139, 22.394], [9.231, 0.574, 18.506], [9.732, 3.056, 18.811], [0.842, 1.846, 20.445], [2.983, 1.234, 14.679], [9.577, 4.638, 15.189], [9.59, 3.258, 20.926], [0.506, 1.411, 18.304], [4.339, 1.847, 20.445], [6.095, 8.51, 20.918], [6.544, 6.612, 14.202], [4.344, 0.593, 22.028], [4.347, 9.626, 20.634], [8.233, 2.402, 16.432], [7.777, 2.315, 18.394], [0.842, 4.373, 20.635], [7.958, 9.617, 18.107], [2.878, 4.453, 11.551], [0.508, 9.251, 15.455], [0.492, 7.743, 16.396], [2.166, 9.157, 14.802], [10.764, 5.315, 17.605], [1.19, 2.087, 14.644], [0.634, 10.397, 16.769], [4.331, 4.163, 15.959], [9.719, 4.076, 16.792], [7.712, 7.332, 16.7], [8.133, 4.646, 17.726]]}, "run_times": ["melt and quench of 2 cells with the learned potential PET-MAD, 64 runs (156 atoms): 2,168 to 6,032 s each on 4 vCPUs (AMD EPYC, Intel Xeon).", "r²SCAN relaxation, 128 runs (156 atoms): 76 to 901 s each on 16 vCPUs (AMD EPYC, Intel Xeon).", "HSE06 single point, 4 runs (156 atoms): 387 to 695 s each on 16 vCPUs (AMD EPYC)."]}